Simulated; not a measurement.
{"formula": "La3Au8Ge3", "space_group": "C2/m", "property": "plasma frequency and Fermi velocity", "method": {"name": "r²SCAN", "program": "The DFT code and BoltzTraP2 26.3.1", "known_error": "In our tests on 28 metals, its plasma frequencies missed the measured ones by 13% in the median and were mostly too high, most of all in the magnets Fe and FeSn, at 1.7 and 2.6 times the measured."}, "notes": ["BoltzTraP2 interpolated the bands from 1564 irreducible k-points. The sums over the Fermi surface are at 300 K, without spin–orbit coupling. The plasma frequency is Drude's, unscreened. All electrons are taken to have one mean free path λ, which isn't calculated. Correlations that make electrons heavier are left out."], "structure": {"cell": {"a": 16.33, "b": 4.617, "c": 9.327, "beta": 121.96}, "sites": [["La", "2a", 0, 0, 0], ["La", "4i", 0.304, 0, 0.2987], ["Au", "4i", 0.1285, 0, 0.8407], ["Au", "4i", 0.1419, 0, 0.4144], ["Au", "4i", 0.3429, 0, 0.9708], ["Au", "4i", 0.4931, 0, 0.692], ["Ge", "2c", 0, 0, 0.5], ["Ge", "4i", 0.33, 0, 0.6893]], "relaxed_in": "r²SCAN", "starting_structure": "a calculated one from the Alexandria database"}, "values": {"plasma_frequency_eV": 3.34, "rms_fermi_velocity_1e5_m_per_s": 4.92, "resistivity_times_mean_free_path_1e-16_ohm_m2": 23.1, "lowest_plasma_frequency_eV": 2.86, "highest_plasma_frequency_eV": 3.75, "resistivity_times_mean_free_path_along_best_axis_1e-16_ohm_m2": 18.1, "resistivity_times_mean_free_path_along_worst_axis_1e-16_ohm_m2": 30.8}, "ground_state": {"method": "r²SCAN", "program": "dft", "energy_above_hull_meV_per_atom": 38, "magnetic_order": "none"}, "notes_on_the_results": {"notes": ["The plasma frequency is 3.75 eV along b, 3.35 at 7° from c and 2.86 at 7° from the normal to the bc plane, with a root mean square of 3.34. On their own k-mesh, these sums have 0.38 states per eV and atom at the Fermi level.", "The resistivity times λ is 18.1 × 10⁻¹⁶ Ω m² along b, 23.8 at 9° from c and 30.8 at 9° from the normal to the bc plane, with a harmonic mean of 23.1."]}, "run_times": {"this_property": ["r²SCAN single point with band energies, 8 runs (14 atoms, 144 k-points): from 18 s (bands at 72 k-points) to 56 s (bands at 516 k-points) on 16 vCPUs (AMD EPYC), summing to 5.4 min.", "BoltzTraP2, band interpolation and Boltzmann transport, 4 runs (14 atoms, 6 bands): from 3 s (72 irreducible k-points) to 14 s (1,564 irreducible k-points) on 4 vCPUs (AMD EPYC), summing to 25 s.", "Together these used 89 vCPU-minutes."]}}